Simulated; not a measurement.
{"material": "amorphous Hf₇₃Si₂₁Zr₆ oxynitride with 24% N", "family": "amorphous high-κ oxides", "design": {"base": "Hf", "second": "Si", "second_percent": 21, "third": "Zr", "third_percent": 6, "fourth": null, "fourth_percent": 0, "nitrogen": 24}, "nominal_atomic_percent": {"Hf": 26.21, "N": 15.38, "O": 48.72, "Si": 7.54, "Zr": 2.15}, "method": "One cell of this glass, which learned potentials quenched from the melt and DFT then relaxed. One cell's values scatter about the glass's. Springs kept the hot anions from pairing. So fast a quench leaves more disorder than a real glass has, and the composition may really crystallise or unmix. VASP then calculated the cells in r²SCAN+rVV10 at one k-point, without spin. A cell counts as relaxed if no force is over 0.15 eV/Å. A learned potential proposes how the ions follow a strain or a field, and directions in which it slides are pinned. That can leave one cell's modulus a fifth too high. The moduli are Voigt's averages, an upper bound. Neighbours are counted within 1.32 times the cation's usual distance to its three nearest anions, and their means are over the cations. The mean bond length averages each kind of bond's median. The formation energy is from the elements' crystals and molecules, whose runs had their own cutoff and k-meshes, with no correction. The electrons' responses are plain r²SCAN's. The spectrum is of independent electrons on a finer mesh, with the empty bands raised by HSE06's shift. Tauc's line is fitted where α is 30,000 to 200,000 per cm, and no gap is given where it ends well below the cells' lowest transitions. The index is at 633 nm, from ε∞ in a finite field, with that spectrum's dispersion.", "check_against_measurements": {"summary": "Against measurements on dense films and bulk glasses of oxides and oxynitrides, this method's mean error, and its root-mean-square error in a change, were: density 1% low and 5% (45 cases); Young's modulus 18% low and 21% (29 cases); index 1% high and 3% (34 cases); dielectric constant κ 3% low and 37% (76 cases); Tauc gap 13% low and 23% (31 cases, and 1 with no value). Over amorphous materials of all sorts, they were 1% high and 2% for 50 bond lengths, and 1% high and 13% for 53 coordination numbers. No formation energy or thermal conductivity was compared.", "properties": {"density": {"bar": "met", "least_change_taken_as_resolved": "12%"}, "Young's modulus": {"bar": "missed, with an error in a change of 21% (23% among films), against a bar of 11% and 64% for predicting no change", "least_change_taken_as_resolved": "26%"}, "refractive index": {"bar": "missed, with an error in a change of 4.1% among films, against a bar of 3.5% and 19% for predicting no change", "least_change_taken_as_resolved": "7%"}, "dielectric constant κ": {"bar": "missed, with an error in a change of 37% (45% among films), against a bar of 15% and 90% for predicting no change", "least_change_taken_as_resolved": "57%"}, "Tauc gap": {"bar": "missed, with an error in a change of 23%, against a bar of 9% and 39% for predicting no change", "least_change_taken_as_resolved": "26%"}, "mean bond length": {"bar": "missed, with an error in a change of 2.7% among films, against a bar of 2% and 22% for predicting no change", "least_change_taken_as_resolved": "4%"}, "mean coordination number": {"bar": "missed, with an error in a change of 13% (15% among films), against a bar of 10% and 69% for predicting no change", "least_change_taken_as_resolved": "17%"}}}, "atoms_in_the_cell": {"Hf": 27, "N": 16, "O": 50, "Si": 8, "Zr": 2}, "density_g_per_cm3": 8.02, "youngs_modulus_gpa": 137.987, "mean_coordination": 5.595, "mean_bond_length_angstrom": 2.046, "formation_energy_ev_per_atom": -3.014, "static_dielectric_constant": 18.794, "refractive_index": 2.153, "tauc_gap_ev": 4.288, "bulk_modulus_gpa": 125.601, "shear_modulus_gpa": 52.391, "electronic_dielectric_constant": 4.455, "hse06_gap_between_levels_at_gamma_ev": 4.054, "failures": [], "structure_from_the_learned_potential": {"cubic_cell_side_angstrom": 10.919, "positions_angstrom": {"Hf": [[1.013, 5.093, 0.157], [3.247, 4.647, 2.981], [10.824, 2.111, 1.233], [9.134, 7.66, 0.524], [2.913, 1.703, 9.798], [7.3, 7.482, 5.092], [5.626, 0.327, 7.718], [4.704, 4.669, 0.254], [1.515, 1.228, 6.507], [8.14, 3.785, 1.282], [10.705, 5.891, 5.43], [0.033, 6.776, 8.581], [4.309, 9.711, 5.045], [5.123, 1.513, 1.305], [9.464, 2.23, 4.453], [0.623, 8.959, 6.11], [5.597, 6.845, 7.75], [8.15, 8.666, 8.371], [4.008, 3.552, 6.646], [8.126, 0.424, 10.84], [3.683, 7.71, 1.887], [10.913, 10.456, 9.043], [10.319, 2.931, 9.208], [8.008, 4.579, 6.925], [2.114, 1.167, 3.3], [2.975, 6.684, 5.575], [6.43, 2.947, 9.247]], "N": [[1.585, 3.128, 2.919], [9.284, 2.473, 2.474], [9.425, 7.258, 4.69], [3.237, 0.724, 1.477], [1.747, 5.314, 4.547], [10.531, 3.818, 5.162], [0.999, 7.001, 6.671], [1.735, 10.786, 10.227], [9.968, 1.274, 10.446], [1.525, 10.303, 7.376], [2.814, 5.513, 1.215], [5.459, 2.379, 7.466], [4.581, 2.748, 10.318], [7.903, 9.456, 4.371], [6.958, 4.548, 2.845], [6.14, 8.54, 9.019]], "O": [[5.381, 6.289, 1.411], [6.988, 0.938, 9.141], [4.316, 8.469, 0.076], [0.124, 4.806, 9.153], [8.497, 3.26, 8.438], [5.99, 10.512, 0.344], [7.433, 10.12, 7.115], [7.044, 8.372, 0.676], [6.502, 4.959, 8.102], [0.459, 1.292, 4.698], [4.153, 9.93, 7.086], [7.546, 7.173, 7.126], [9.473, 8.529, 2.261], [0.795, 0.335, 1.924], [6.848, 7.391, 3.144], [4.533, 3.405, 1.974], [4.951, 3.731, 4.67], [5.39, 7.979, 5.814], [0.038, 1.509, 7.91], [10.815, 6.633, 0.523], [9.09, 9.647, 9.999], [3.006, 0.383, 4.908], [8.649, 0.834, 5.558], [9.118, 7.157, 9.396], [10.04, 3.914, 0.382], [10.742, 9.593, 4.413], [7.134, 2.151, 0.516], [2.706, 4.64, 7.885], [8.325, 10.748, 1.74], [4.169, 0.116, 9.25], [2.17, 8.995, 1.549], [4.456, 5.581, 6.459], [2.365, 2.917, 5.462], [6.67, 4.447, 10.753], [5.932, 0.094, 5.493], [0.871, 8.578, 9.22], [3.428, 7.411, 7.871], [4.488, 5.824, 9.448], [3.803, 6.531, 3.647], [8.183, 6.024, 1.251], [9.97, 9.158, 7.454], [4.694, 9.067, 3.063], [2.56, 8.612, 5.166], [2.765, 2.075, 7.839], [1.37, 2.909, 10.628], [6.882, 5.493, 5.33], [5.941, 0.617, 2.833], [7.686, 3.264, 5.208], [9.661, 5.624, 7.14], [1.88, 6.357, 9.678]], "Si": [[6.809, 6.115, 2.173], [6.513, 4.15, 4.417], [7.539, 10.633, 5.551], [2.03, 10.509, 0.973], [9.491, 8.75, 3.855], [5.823, 8.953, 10.623], [3.065, 5.975, 8.674], [1.184, 3.696, 4.533]], "Zr": [[6.787, 9.76, 2.438], [2.932, 9.45, 8.714]]}}, "structure_relaxed_by_dft": {"cubic_cell_side_angstrom": 10.897, "positions_angstrom": {"Hf": [[1.011, 5.076, 0.176], [3.24, 4.649, 2.991], [10.812, 2.112, 1.245], [9.117, 7.649, 0.527], [2.913, 1.707, 9.742], [7.271, 7.501, 5.119], [5.611, 0.296, 7.706], [4.698, 4.66, 0.263], [1.5, 1.216, 6.465], [8.128, 3.796, 1.269], [10.7, 5.89, 5.43], [0.036, 6.777, 8.573], [4.289, 9.685, 5.031], [5.123, 1.52, 1.292], [9.416, 2.231, 4.445], [0.624, 8.929, 6.076], [5.574, 6.792, 7.761], [8.149, 8.628, 8.361], [3.993, 3.522, 6.606], [8.114, 0.432, 10.808], [3.662, 7.674, 1.873], [10.897, 10.454, 9.035], [10.306, 2.93, 9.184], [8.004, 4.61, 6.92], [2.127, 1.207, 3.3], [2.983, 6.666, 5.586], [6.435, 2.934, 9.206]], "N": [[1.521, 3.163, 2.848], [9.249, 2.474, 2.458], [9.433, 7.31, 4.758], [3.24, 0.729, 1.494], [1.756, 5.293, 4.561], [10.496, 3.811, 5.16], [1.029, 6.985, 6.669], [1.736, 10.773, 10.217], [9.97, 1.258, 10.408], [1.506, 10.275, 7.368], [2.84, 5.546, 1.216], [5.436, 2.357, 7.455], [4.579, 2.738, 10.304], [7.889, 9.466, 4.349], [6.937, 4.546, 2.837], [6.117, 8.537, 8.987]], "O": [[5.377, 6.3, 1.41], [6.982, 0.917, 9.099], [4.283, 8.454, 0.059], [0.117, 4.811, 9.16], [8.487, 3.264, 8.408], [5.969, 10.494, 0.342], [7.412, 10.034, 7.071], [7.016, 8.347, 0.676], [6.481, 4.914, 8.101], [0.437, 1.325, 4.652], [4.127, 9.899, 7.069], [7.529, 7.096, 7.142], [9.454, 8.495, 2.275], [0.803, 0.347, 1.938], [6.877, 7.37, 3.166], [4.508, 3.392, 1.982], [4.946, 3.729, 4.667], [5.357, 7.95, 5.807], [0.045, 1.512, 7.89], [10.795, 6.617, 0.544], [9.062, 9.625, 9.973], [2.965, 0.355, 4.907], [8.633, 0.844, 5.594], [9.095, 7.123, 9.399], [10.02, 3.899, 0.384], [10.728, 9.628, 4.394], [7.13, 2.154, 0.49], [2.665, 4.633, 7.816], [8.323, 10.706, 1.719], [4.153, 0.118, 9.233], [2.169, 8.985, 1.58], [4.468, 5.55, 6.459], [2.375, 2.868, 5.345], [6.653, 4.45, 10.725], [5.905, 0.105, 5.488], [0.889, 8.569, 9.236], [3.428, 7.388, 7.862], [4.462, 5.774, 9.418], [3.799, 6.516, 3.65], [8.174, 6.013, 1.253], [9.968, 9.068, 7.457], [4.712, 9.04, 3.062], [2.549, 8.586, 5.145], [2.759, 2.076, 7.766], [1.367, 2.906, 10.584], [6.881, 5.503, 5.314], [5.964, 0.637, 2.825], [7.671, 3.267, 5.209], [9.67, 5.632, 7.14], [1.878, 6.333, 9.671]], "Si": [[6.8, 6.115, 2.174], [6.507, 4.154, 4.41], [7.517, 10.626, 5.537], [2.033, 10.496, 0.985], [9.477, 8.765, 3.859], [5.797, 8.935, 10.593], [3.037, 5.949, 8.645], [1.151, 3.688, 4.491]], "Zr": [[6.773, 9.737, 2.425], [2.916, 9.412, 8.716]]}}, "run_times": ["melt and quench on the learned potential PET-MAD-S 1.6 (with VASP's single points, to correct its pressure), 6 runs (95 to 103 atoms): 5,282 to 6,266 s each on 4 vCPUs (AMD EPYC).", "r²SCAN+rVV10 relaxation in VASP, 6 runs (95 to 103 atoms): 425 to 2,180 s each on 16 vCPUs (AMD EPYC, Intel Xeon).", "r²SCAN response to a field in VASP, 4 runs (103 atoms): 987 to 1,870 s each on 16 vCPUs (AMD EPYC, Intel Xeon).", "r²SCAN+rVV10 force constants in VASP, 4 runs (103 atoms): 463 to 560 s each on 16 vCPUs (AMD EPYC, Intel Xeon).", "r²SCAN+rVV10 elastic constants in VASP, 6 runs (95 to 103 atoms): 799 to 1,395 s each on 16 vCPUs (AMD EPYC, Intel Xeon).", "HSE06 levels in VASP, 4 runs (103 atoms): 157 to 205 s each on 16 vCPUs (AMD EPYC, Intel Xeon).", "r²SCAN optical spectrum in VASP, 4 runs (103 atoms): 528 to 925 s each on 16 vCPUs (AMD EPYC, Intel Xeon)."]}